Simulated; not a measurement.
{"formula": "TiH2Se2", "space_group": "C2/m", "property": "relaxed structure and formation energy", "method": {"name": "r²SCAN+rVV10", "program": "dft", "known_error": "On layered crystals in our tests, it missed measured formation enthalpies by 0.08 eV per atom and volumes by 1.9% on average. Its competing phases and elements may have used any of our builds. Put on one zero, their energies agreed within 0.13 meV per atom in nine of ten, but about one magnetic run in fifty ended in another state."}, "notes": ["The hull is built from a list of measured and predicted phases of these elements, in the same method. Most of those were relaxed by a learned potential and then loosely by DFT, which in a few left the potential's cell as it was.", "In our tests the cohesive energies of 22 transition metals missed by 0.4 eV per atom on average, and a compound carries its elements' errors in proportion.", "The states at the Fermi level are averaged over about 0.1 eV.", "The formation energy leaves out zero-point energy, which matters with so much hydrogen.", "Our list of phases has no other structure of this formula, so none was compared."], "structure": {"cell": {"a": 6.127, "b": 3.538, "c": 8.828, "beta": 90.8}, "sites": [["Ti", "2a", 0, 0, 0], ["H", "4i", 0.0453, 0, 0.5286], ["Se", "4i", 0.33, 0, 0.8273]], "relaxed_in": "r²SCAN+rVV10", "before_relaxation": {"source": "a calculated one from the Alexandria database", "space_group": "C2/m", "cell": {"a": 6.098, "b": 3.526, "c": 9.14, "beta": 92.68}, "sites": [["Ti", "2a", 0, 0, 0], ["H", "4i", 0.0451, 0, 0.5295], ["Se", "4i", 0.3217, 0, 0.8297]]}}, "values": {"formation_energy_eV_per_atom": -0.761, "energy_above_hull_meV_per_atom": 23, "cohesive_energy_eV_per_atom": 3.76, "band_gap_eV": 0.0, "states_at_fermi_level_per_eV_per_atom": 0.13, "unenhanced_sommerfeld_coefficient_mJ_per_K2_per_mol_of_atoms": 0.31, "density_g_per_cm3": 3.61, "volume_Å3_per_atom": 19.14, "magnetic_order": "none", "dimensions_of_bonding": 2, "is_polar": false, "nearest_neighbours_Å": {"H–H": 0.75, "Ti–Se": 2.55}, "neighbours": {"Ti": "6 Se at 2.55 Å [TiSe₆ octahedron]", "H": "1 H at 0.75 Å", "Se": "3 Ti at 2.55 Å"}, "shortest_distances_of_other_pairs_Å": {"Ti–Ti": 3.54}, "lowest_mixture_of_other_formulas": [{"formula": "TiSe2", "space_group": "P-3m1", "share_of_atoms": 0.6, "formation_energy_eV_per_atom": -1.304, "structure_is_from": "the Materials Project"}, {"formula": "H2", "space_group": "I4/mmm", "share_of_atoms": 0.4, "formation_energy_eV_per_atom": -0.004, "structure_is_from": "the Materials Project"}], "energy_above_that_mixture_meV_per_atom": 23}, "notes_on_the_results": {"notes": ["DFT reaches this structure both by itself and after a learned potential has taken the relaxation's first steps. No distortion of lower symmetry was looked for, except any that an order of spins or orbitals brings, so the crystal may be unstable against one.", "Through its 6 Se, Ti shares edges with 6 Ti.", "The strongest bonds, judged by their lengths, form layers and separate H₂ groups, and the shortest contact between those is H–H at 3.12 Å. That joins two of one kind of part, and not parts of different kinds.", "The formation energy is relative to ω-Ti (lower in r²SCAN+rVV10 than its usual form), H₂ molecules and trigonal Se.", "No lower state came from starting with parallel spins.", "It has no gap, as the valence and conduction bands overlap, by at least 0.27 eV."]}, "run_times": {"relaxation_and_ground_state": ["The learned potential PET-MAD, first guess at the structure, which DFT may not use (5 atoms): 15 s on 4 vCPUs (Intel Xeon).", "r²SCAN+rVV10 single point, 5 runs (5 atoms): from 8 s (96 k-points, spin-polarised) to 15 s (336 k-points, spin-polarised, light settings) on 4 vCPUs, summing to 54 s.", "r²SCAN+rVV10 relaxation, 4 runs (5 atoms): from 8 s (192 k-points, spin-polarised, 4 steps) to 16 s (960 k-points, 6 steps) on 16 vCPUs (AMD EPYC), summing to 49 s.", "r²SCAN+rVV10 relaxation (5 atoms, 192 k-points, 6 steps): 13 s on 4 vCPUs (Intel Xeon).", "r²SCAN+rVV10 single point with band energies, 2 runs (5 atoms, 484 k-points): 8 s (bands at 608 k-points) and 16 s (bands at 2,218 k-points) on 16 vCPUs (AMD EPYC).", "r²SCAN+rVV10 single point with band energies (5 atoms, 484 k-points, bands at 22 k-points): 13 s on 4 vCPUs (Intel Xeon).", "Together these used 26 vCPU-minutes."]}}